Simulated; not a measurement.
{"formula": "BiScO3", "space_group": "R3c", "property": "point defect", "of": {"defect": "O vacancy"}, "method": {"name": "HSE06 supercell at one k-point, with the atoms held where r²SCAN left them after a search in PBEsol, and corrected for its size", "program": "VASP 6.6.1, with our DFT code for the band gap and the permittivities, and pydefect 0.10.1 for the correction", "known_error": "Seven anion vacancies' levels were 0.5 eV from measured ones on average."}, "notes": ["Charges from +2 to −4 were calculated, in a supercell of 60 atoms whose images lie 10.0 Å apart. There, at one mean-value k-point, away from Γ, VASP relaxed 17 defect structures with PBEsol, and then, with r²SCAN, the best at each charge that the defect held. A relaxation stops, often at its first step in the second functional, once it is predicted to gain under 4 meV more in the first or 8 meV in the second, and that gain is counted. One that runs out of steps may have up to 50 meV left. The size correction (after Kumagai and Oba) uses a static permittivity of 26 to 40 by axis.", "Only the nearest neighbours are listed, so longer bonds may be left out.", "In such a compound of Bi, HSE06's gap may be too wide as well as too narrow, and the levels' depths err with it.", "The remaining notes are on the crystal's structure and ground state.", "With spin–orbit coupling a gap in r²SCAN is usually too narrow, so it needn't be nearer the real one than the gap without."], "caution": "Some of these results are doubtful; see the notes after them.", "values": {"host_band_gap_eV": 4.29, "stable_charges": [2, 0, -2], "further_charges_may_be_stable": true, "transition_levels": [{"charges": "+2/0", "above_valence_band_eV": 2.67, "below_conduction_band_eV": 1.62}, {"charges": "0/-2", "above_valence_band_eV": 3.35, "below_conduction_band_eV": 0.94}]}, "structure": {"cell": {"a": 5.756, "c": 14.423}, "sites": [["Bi", "6a", 0, 0, 0], ["Sc", "6a", 0, 0, 0.2148], ["O", "18b", 0.1013, 0.359, 0.2772]], "relaxed_in": "r²SCAN", "starting_structure": "a calculated one from the Materials Project"}, "ground_state": {"method": "r²SCAN", "program": "our DFT code", "energy_above_hull_meV_per_atom": 27, "magnetic_order": "none"}, "notes_on_the_results": {"notes": ["VASP then ran HSE06 on seven of the defect's structures and on the perfect cell, with the atoms held. Those are the states that were stable in r²SCAN or might become so, and the hybrid hasn't tested any other charge. The valence-band top is the perfect cell's highest level, moved by r²SCAN's step from its k-point to the true top, and the gap of 4.3 eV is HSE06's by our DFT code. These values leave out spin–orbit coupling, which narrows the ground state's gap by 0.46 eV.", "The study in r²SCAN has these doubts. A charge more negative than −2 would be unusual for this defect, and isn't counted. Whether a charge more negative than −2 is stable isn't known, since that turns on an energy that this method can't give. The hybrid ran only on its structures, so a level beside a charge of −3 isn't settled here either.", "As the Fermi level rises through the gap, the defect's charge seems to go from +2 to 0, then −2, then −3, then −4. (+2/0) lies 2.67 eV above the valence-band top and 1.62 eV below the conduction-band bottom. It takes more than one electron at once (negative U), and there the charge +1 lies 0.19 eV higher. (0/−2) lies 3.35 eV above the valence-band top and 0.94 eV below the conduction-band bottom. It takes more than one electron at once (negative U), and there the charge −1 lies 0.32 eV higher. (−2/−3) isn't settled, and came out 3.59 eV above the valence-band top and 0.70 eV below the conduction-band bottom. (−3/−4) isn't settled, and came out 4.15 eV above the valence-band top and 0.14 eV below the conduction-band bottom.", "Counting from the valence-band top, the study from r²SCAN's energies, in the same gap, has (+2/0) at 2.62 eV; (0/−2) at 3.28 eV; (−2/−3) at 3.51 eV; (−3/−4) at 4.06 eV. Not all of that study's levels are settled.", "At a charge of +2, its 2 nearest Sc (at first 2.05 to 2.19 Å away) move about 0.2 Å outwards, and its nearest Bi (at first 2.26 Å away) moves about 0.3 Å outwards. At a charge of 0, its 2 nearest Sc (at first 2.05 to 2.19 Å away) move about 0.15 Å outwards, and its nearest Bi (at first 2.26 Å away) moves about 0.35 Å inwards. At a charge of −2, its 2 nearest Sc (at first 2.05 to 2.19 Å away) move about 0.2 Å outwards, and its nearest Bi (at first 2.26 Å away) moves about 0.15 Å inwards. At a charge of −3, with one unpaired electron and 59% of the atoms' spin on one Bi, one Bi atom nearby moves 1.1 Å towards the site, and then has 3 Sc at 2.95 to 3.56 Å, 8 O at 3.00 to 3.34 Å and 1 Bi at 3.02 Å. At a charge of −4, one O atom nearby moves 1.0 Å away from the site, and then has 2 Sc at 2.03 to 2.21 Å and 1 Bi at 2.31 Å, while one other O atom moves 0.7 Å away from the site.", "That near the conduction-band bottom, and at so high a charge, (−3/−4) may not lie in the gap at all, given the error of the correction for the cell's size. At a charge of −3 or −4 the defect has more electrons than its kind usually holds. The extra electrons may be trapped on the host's atoms beside it, and no run shows whether they would be lower if trapped far away.", "Another form of this crystal is 2 meV per atom lower, so this one may be unstable to a distortion that this supercell can't hold.", "The remaining notes are on the crystal's structure and ground state.", "Without spin–orbit coupling, a wide gap in r²SCAN of an oxide of Bi is typically within about 10% of the measured edge of absorption."]}, "run_times": {"this_property": ["Our DFT code, r²SCAN single point (10 atoms, 4×4×4 k-mesh): 10 s on 4 vCPUs (Intel Xeon).", "Our DFT code, HSE06 single point with band energies (10 atoms, 50 k-points, bands at 4 k-points): 23 s on 16 vCPUs (AMD EPYC).", "Our DFT code, r²SCAN single point with band energies (10 atoms, 5×5×5 k-mesh, bands at 4 k-points): 6 s on 4 vCPUs (AMD EPYC 9R45).", "Our DFT code, r²SCAN DFPT Γ-point phonons, permittivity and Born charges with their ground state (10 atoms, 4×4×4 k-mesh, further k-points of its own for the field's response): 18 s on 16 vCPUs (AMD EPYC).", "pydefect, finite-size charge corrections, 26 runs: 2 to 3 s each on 4 vCPUs, summing to 56 s.", "Its runs, timed or not, include those on the perfect crystal, and the semilocal search for the defect's structures."]}}